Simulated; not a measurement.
{"formula": "Mg6Ag5Ge", "space_group": "P2/m", "property": "plasma frequency and Fermi velocity", "method": {"name": "r²SCAN", "program": "The DFT code and BoltzTraP2 26.3.1", "known_error": "In our tests on 28 metals, its plasma frequencies missed the measured ones by 13% in the median and were mostly too high, most of all in the magnets Fe and FeSn, at 1.7 and 2.6 times the measured."}, "notes": ["BoltzTraP2 interpolated the bands from 5330 irreducible k-points. The sums over the Fermi surface are at 300 K, without spin–orbit coupling. The plasma frequency is Drude's, unscreened. All electrons are taken to have one mean free path λ, which isn't calculated. Correlations that make electrons heavier are left out."], "values": {"plasma_frequency_eV": 5.94, "rms_fermi_velocity_1e5_m_per_s": 9.0, "resistivity_times_mean_free_path_1e-16_ohm_m2": 13.3, "lowest_plasma_frequency_eV": 5.4, "highest_plasma_frequency_eV": 6.77, "resistivity_times_mean_free_path_along_best_axis_1e-16_ohm_m2": 10.5, "resistivity_times_mean_free_path_along_worst_axis_1e-16_ohm_m2": 15.3}, "structure": {"cell": {"a": 4.628, "b": 6.752, "c": 7.321, "beta": 107.65}, "sites": [["Mg", "2i", 0, 0.251, 0], ["Mg", "4o", 0.3326, 0.2462, 0.6658], ["Ag", "1d", 0.5, 0, 0], ["Ag", "2m", 0.1632, 0, 0.3263], ["Ag", "2n", 0.173, 0.5, 0.3448], ["Ge", "1e", 0.5, 0.5, 0]], "relaxed_in": "r²SCAN", "starting_structure": "a calculated one from the Alexandria database"}, "ground_state": {"method": "r²SCAN", "program": "dft", "energy_above_hull_meV_per_atom": 50, "magnetic_order": "none"}, "notes_on_the_results": {"notes": ["The plasma frequency is 6.77 eV along a, 5.56 along b and 5.40 normal to the ab plane, with a root mean square of 5.94. On their own k-mesh, these sums have 0.30 states per eV and atom at the Fermi level.", "The resistivity times λ is 10.5 × 10⁻¹⁶ Ω m² along a, 15.2 normal to the ab plane and 15.3 along b, with a harmonic mean of 13.3."]}, "run_times": {"this_property": ["r²SCAN single point with band energies, 14 runs (12 atoms, 192 k-points): from 12 s (bands at 108 k-points) to 34 s (bands at 1,066 k-points) on 16 vCPUs (AMD EPYC), summing to 5.5 min.", "BoltzTraP2, band interpolation and Boltzmann transport, 4 runs (12 atoms, 6 bands): from 7 s (108 irreducible k-points) to 27 s (1,991 irreducible k-points) on 4 vCPUs (AMD EPYC), summing to 55 s.", "BoltzTraP2, band interpolation and Boltzmann transport (12 atoms, 6 bands, 5,330 irreducible k-points): 73 s on 32 vCPUs (AMD EPYC).", "Together these used 2.2 vCPU-hours."]}}